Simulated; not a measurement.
{"formula": "Cu2GaAlS4", "space_group": "I-42m", "property": "lattice thermal conductivity", "of": {"temperature_K": 300}, "method": {"name": "the phonons' Boltzmann equation with three-phonon, four-phonon and isotope scattering, and wave-like tunnelling between branches, on forces from r²SCAN", "program": "The DFT code, phono3py 4.13 and FourPhonon 1.3, with our own scripts for the force constants", "known_error": "In our test of r²SCAN near 300 K on 44 crystals that are bonded in three dimensions, it lay typically 13% above single crystals' measured values and 50% above polycrystals', and one in ten was off by a factor of 2."}, "notes": ["Ga and Al are ordered here on sites with like surroundings, over which a real sample may mix them at random. The conductivity is the ordered model's. Scattering by disorder is left out, so the disordered alloy's may be several times lower, above all where it mixes unlike masses.", "The conductivity is a mean over directions, for the perfect lattice as it is at 0 K, whether or not that survives to this temperature.", "The force constants were fitted to the forces in 140 randomly displaced supercells, with Born charges found by perturbation theory with r²SCAN.", "The strongest bonds set the cubic forces' share, which says little of a loosely held atom.", "The carriers' medians are weighted by the heat that each mode carries, and that of the free path needn't be the product of the other two. These medians follow whichever modes still carry the heat, so more scattering can raise them.", "Branches are counted from the lowest at each wavevector.", "The phonons' mesh has 1,210 wavevectors, and a listed mode's share of the heat is that of all its equivalent wavevectors together. The modes nearest Γ also stand for the longer waves that the mesh misses, so their shares, and those of the lowest frequencies, depend on the mesh.", "Tunnelling between branches is in the conductivity, and is left out of the shares of the heat and of the medians.", "The grains' walls are taken to scatter every phonon. The values by axis within one grain have the bulk crystal's tunnelling.", "Wavevectors q are in the reciprocal axes of the conventional cell.", "The remaining notes are on the crystal's structure and ground state.", "r²SCAN puts Cu's and Ag's filled d levels too high, so such a compound's gap is typically 0.6 to 1.1 eV too narrow, and can close."], "structure": {"cell": {"a": 5.249, "c": 10.704}, "sites": [["Cu", "4d", 0, 0.5, 0.25], ["Ga", "2a", 0, 0, 0], ["Al", "2b", 0, 0, 0.5], ["S", "8i", 0.2478, 0.2478, 0.3749]], "relaxed_in": "r²SCAN", "starting_structure": "a calculated one from the Alexandria database"}, "values": {"conductivity_W_per_m_K": 9.0, "conductivity_by_axis_W_per_m_K": {"a": 9.6, "b": 9.6, "c": 7.7}, "isotopically_pure_conductivity_W_per_m_K": 9.0, "conductivity_in_100_nm_grains_W_per_m_K": 3.6, "conductivity_by_axis_within_one_100_nm_grain_W_per_m_K": {"a": 4.0, "b": 4.0, "c": 2.7}, "frequency_below_which_heat_is_carried_in_100_nm_grains_cm-1": {"50%": 60, "90%": 126}, "percent_of_heat_by_the_lowest_three_branches_in_100_nm_grains": 75, "lattice_thermal_diffusivity_mm2_per_s": 4.5, "isochoric_heat_capacity_MJ_per_m3_K": 1.98, "heat_carriers": {"median_free_path_nm": 180, "median_speed_km_per_s": 2.9, "median_lifetime_ps": 62, "percent_of_heat_capacity_that_carries_half_the_heat": 0.37}, "frequency_below_which_heat_is_carried_cm-1": {"50%": 38, "90%": 86}, "percent_of_heat_by_frequency_cm-1": {"0 to 20": 3, "20 to 40": 51, "40 to 60": 23, "60 to 80": 13, "80 to 100": 3, "100 to 120": 3, "120 to 140": 3, "over 140": 2}, "percent_of_heat_by_branch": {"1": 41, "2": 29, "3": 20, "4": 1, "5": 1, "6": 0, "7 to 24": 8}, "modes_that_carry_the_most_heat": [{"branch": 1, "at": "q = (1/11, 0, 0)", "equivalent_wavevectors": 4, "frequency_cm-1": 20, "speed_km_per_s": 3.4, "lifetime_ps": 380, "percent_of_heat": 8.3}, {"branch": 3, "at": "q = (1/11, 0, 0)", "equivalent_wavevectors": 4, "frequency_cm-1": 32, "speed_km_per_s": 5.3, "lifetime_ps": 120, "percent_of_heat": 6.2}, {"branch": 1, "at": "q = (1/11, 0, 1/5)", "equivalent_wavevectors": 8, "frequency_cm-1": 21, "speed_km_per_s": 2.4, "lifetime_ps": 230, "percent_of_heat": 4.3}, {"branch": 2, "at": "q = (1/11, 0, 0)", "equivalent_wavevectors": 4, "frequency_cm-1": 20, "speed_km_per_s": 3.4, "lifetime_ps": 190, "percent_of_heat": 4.1}, {"branch": 3, "at": "q = (0, 0, 1/5)", "equivalent_wavevectors": 2, "frequency_cm-1": 34, "speed_km_per_s": 5.3, "lifetime_ps": 120, "percent_of_heat": 3.6}, {"branch": 3, "at": "q = (1/11, 0, 1/5)", "equivalent_wavevectors": 8, "frequency_cm-1": 49, "speed_km_per_s": 5.4, "lifetime_ps": 33, "percent_of_heat": 3.2}, {"branch": 2, "at": "q = (1/11, 0, 1/5)", "equivalent_wavevectors": 8, "frequency_cm-1": 31, "speed_km_per_s": 3.4, "lifetime_ps": 82, "percent_of_heat": 3.2}, {"branch": 1, "at": "q = (1/11, 1/11, 0)", "equivalent_wavevectors": 4, "frequency_cm-1": 19, "speed_km_per_s": 2.2, "lifetime_ps": 310, "percent_of_heat": 2.5}], "heat_capacity_weighted_anharmonic_linewidth_percent_of_frequency": 2.6, "cubic_forces_at_classical_thermal_displacements_percent_of_harmonic": 20, "four_phonon_percent_of_heat_carrying_phonons_scattering": 14, "tunnelling_percent_of_conductivity": 1}, "ground_state": {"method": "r²SCAN", "program": "dft", "energy_above_hull_meV_per_atom": 13, "magnetic_order": "none"}, "notes_on_the_results": {"notes": ["The conductivity would be 16% higher without four-phonon scattering, and unchanged in the relaxation-time approximation.", "Our own correction for the longest sound waves, which phono3py's mesh samples poorly, gives 18% of the conductivity.", "Tunnelling isn't calculated again for the mean values without four-phonon scattering, with one isotope of each element and in grains, but is held at 0.13 W/(m K).", "By the fitted force constants, the lowest optical mode at Γ is 92 cm⁻¹, moving the atoms mostly along c, with 90% of its kinetic energy on Cu and 10% on S; and the lowest mode of the waves that double the cell, at q = (1/2, 1/2, 0), is 64 cm⁻¹, moving the atoms mostly perpendicular to c, with 79% of its kinetic energy on Cu and 21% on S.", "A separate calculation of its harmonic spectrum, by frozen waves, found no imaginary mode at its own wavevectors.", "The remaining notes are on the crystal's structure and ground state.", "Another structure of this formula, one from the Materials Project in space group I-4, lies 11 meV per atom below the crystal."]}, "run_times": {"this_property": ["Drawing of randomly displaced supercells: 2 s on 4 vCPUs (AMD EPYC).", "r²SCAN single point, 70 runs: from 8 s (40 atoms, 12 k-points) to 25 s (40 atoms, 24 k-points) on 16 vCPUs, summing to 15 min.", "r²SCAN single point, 74 runs: from 11 s (24 atoms, 16 k-points) to 39 s (40 atoms, 9 k-points) on 4 vCPUs (AMD EPYC), summing to 28 min.", "r²SCAN DFPT permittivity and Born charges with their ground state (8 atoms, 147 k-points, further k-points of its own for the field's response): 22 s on 16 vCPUs (AMD EPYC).", "phono3py and FourPhonon, phonon Boltzmann transport with three-phonon scattering and randomly sampled four-phonon processes, after a fit of force constants to given forces (8 atoms, 1,210 three-phonon q-points): 3.1 min on 16 vCPUs (AMD EPYC).", "Together these used 6.8 vCPU-hours."]}}